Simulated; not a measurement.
{"formula": "SrMnTeO6", "space_group": "P312", "property": "band gap and magnetic moments under pressure", "method": {"name": "r²SCAN+U (U = 1.7 eV on Mn), from cells of slightly less and more volume with the shape and atoms relaxed, at 0 K", "program": "dft", "known_error": "In our tests of r²SCAN on nine mostly stiff crystals without moments, the gap's dE/d ln V was on average 1.0 eV from the measured one and its dE/dP 7 meV per GPa, though a soft crystal's error per GPa can be many times that, and those tests say nothing of a magnet's slopes."}, "notes": ["The slopes leave out spin–orbit coupling, which can change them.", "The remaining notes are on the crystal's structure and ground state.", "In our tests on oxides, the gap in r²SCAN with a U missed measured ones by 0.5 eV on average, and was about as often too wide as too narrow.", "r²SCAN+U can choose the wrong magnetic order, or give one to a crystal that really has none."], "values": {"gap_slope_with_pressure_meV_per_GPa": 29.0, "gap_slope_with_log_volume_eV": -2.92, "least_direct_gap_slope_with_log_volume_eV": -3.11, "log_moment_slope_with_log_volume": 0.28, "hydrostatic_bulk_modulus_GPa": 101}, "structure": {"cell": {"a": 5.084, "c": 5.42}, "sites": [["Sr", "1a", 0, 0, 0], ["Mn", "1d", "1/3", "2/3", 0.5], ["Te", "1f", "2/3", "1/3", 0.5], ["O", "6l", 0.0029, 0.3803, 0.6977]], "relaxed_in": "r²SCAN+U (U = 1.7 eV on Mn)", "starting_structure": "a calculated one from the Alexandria database"}, "ground_state": {"method": "r²SCAN+U", "program": "dft", "energy_above_hull_meV_per_atom": 0, "band_gap_eV": 2.99, "band_gap_with_spin_orbit_eV": 2.98, "magnetic_order": "antiferromagnetic"}, "notes_on_the_results": {"notes": ["With 2% less and more volume (steps of 0.02 in ln V), and the shape and atoms relaxed, in the same magnetic order, the pressure changes by +2.11 and −1.92 GPa, which is a bulk modulus of 101 GPa. Each 1% of volume changes a by 0.19% and c by 0.63%.", "The r²SCAN+U gap changes by +58 meV when squeezed and by −59 meV when stretched, so dE/d ln V is −2.92 eV and dE/dP is 29.0 meV per GPa.", "The least direct gap changes by +62 meV when squeezed and by −62 meV when stretched, so its dE/d ln V is −3.11 eV and its dE/dP is 30.8 meV per GPa.", "The integral of the spin density's size, which is 0.38 μB per atom, changes by −0.54% when squeezed and by +0.56% when stretched, so d ln m/d ln V is 0.28."]}, "run_times": {"this_property": ["r²SCAN+U relaxation in a fixed cell, 7 runs (36 atoms, 98 k-points, spin-polarised): from 91 s (2 steps) to 3.0 min (5 steps) on 16 vCPUs (AMD EPYC), summing to 16 min.", "r²SCAN+U single point with band energies, 3 runs (36 atoms, 98 k-points, bands at 50 k-points, spin-polarised): 1.7 to 1.8 min each on 16 vCPUs (AMD EPYC), summing to 5.2 min.", "Together these used 5.6 vCPU-hours."]}}